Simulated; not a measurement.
{"formula": "Ni3P", "space_group": "I-4", "property": "surface energy and work function", "of": {"face": "(1 0 1)", "terminations": ["half a plane of Ni, with Ni at 0.09 Å and NiP at 0.58 Å beneath it as cut", "half a plane of Ni, with P at 0.48 Å and Ni at 0.60 Å beneath it as cut"]}, "method": {"name": "r²SCAN on a slab", "program": "dft", "known_error": "In our r²SCAN tests, work functions were 0.2 eV too low on average and up to 0.7 (37 faces of 16 crystals), and five elements' mean surface energies within 21% of measurement; compounds' are untested."}, "notes": ["The slab has no spin, so any moment that Ni would take up at the face is left out.", "The surface stress is rough: in our test on one face of a metal, it went from 0.8 to 1.9 N/m with the mesh and the thickness.", "The cut leaves half of one plane on each side, and a face that ends in a whole plane can have very different values.", "The cut breaks 48.0 Ni–Ni (2.40 to 2.89 Å) and 20.6 Ni–P (2.19 to 2.26 Å) bonds per nm², for the two new faces together.", "The slab's two sides differ, so its energy and stress are their means, and any pair of numbers is in the order of the terminations.", "The slab is bare and stoichiometric. A learned potential (PET-OMat) chose its cut and starting positions, from which r²SCAN relaxed it, with its middle held. A reconstruction may have been missed, and no other thickness was tried."], "structure": {"cell": {"a": 8.866, "c": 4.328}, "sites": [["Ni", "8g", 0.0327, 0.1344, 0.2264], ["Ni", "8g", 0.0768, 0.6118, 0.0084], ["Ni", "8g", 0.1675, 0.7204, 0.4953], ["P", "8g", 0.0487, 0.2149, 0.7309]], "relaxed_in": "r²SCAN", "starting_structure": "a measured one from the Crystallography Open Database", "slab": {"atoms": 96, "thickness_A": 11.7, "surface_cell": {"a": 6.63, "b": 13.26, "gamma": 96.1}}}, "values": {"mean_surface_energy_J_per_m2": 1.92, "work_function_eV": [4.85, 4.86], "mean_tensile_surface_stress_averaged_over_directions_N_per_m": 2.2, "outer_atoms_move_out_from_slab_middle_A": [{"Ni": -0.22}, {"Ni": -0.33}]}, "ground_state": {"method": "r²SCAN", "program": "dft", "energy_above_hull_meV_per_atom": 0, "magnetic_order": "none"}, "notes_on_the_results": {"notes": ["Another cut of this face gives 1.89 J/m², as the mean of its two sides."]}, "run_times": {"this_property": ["The learned potential PET-OMat, first guess at the structure, which DFT may not use (16 atoms): 10 s on 4 vCPUs (Intel Xeon).", "The learned potential PET-OMat, screening and relaxations of candidate slabs, 3 runs (at most 112 atoms): from 87 s (1 face) to 4.3 min (15 faces) on 16 vCPUs, summing to 7.8 min.", "r²SCAN relaxation in a fixed cell, 4 runs (cell with vacuum, 5 steps): from 62 s (32 atoms, 81 k-points) to 5.2 min (96 atoms, 18 k-points) on 16 vCPUs (AMD EPYC), summing to 11 min.", "r²SCAN single point, 8 runs: from 79 s (32 atoms, 169 k-points, cell with vacuum) to 5.9 min (96 atoms, 45 k-points, cell with vacuum) on 16 vCPUs (AMD EPYC), summing to 22 min.", "Together these used 11 vCPU-hours.", "These runs were for 4 cuts of its faces together."]}}